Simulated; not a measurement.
{"formula": "HfPt6Sn", "space_group": "P4/mmm", "property": "band gap", "method": {"name": "HSE06, without phonons or spin–orbit coupling", "program": "dft", "known_error": "In our tests HSE06 closed several narrow gaps, of up to 0.3 eV, and an optical one of 0.75 eV. A zero can also be false where the real crystal has a lower symmetry."}, "structure": {"cell": {"a": 4.011, "c": 8.061}, "sites": [["Hf", "1a", 0, 0, 0], ["Pt", "1c", 0.5, 0.5, 0], ["Pt", "1d", 0.5, 0.5, 0.5], ["Pt", "4i", 0, 0.5, 0.2445], ["Sn", "1b", 0, 0, 0.5]], "relaxed_in": "r²SCAN", "starting_structure": "a calculated one from the Alexandria database"}, "values": {"band_gap_eV": 0.0, "band_gap_with_spin_orbit_eV": null}, "ground_state": {"method": "r²SCAN", "program": "dft", "energy_above_hull_meV_per_atom": 0, "band_gap_eV": 0.0, "band_gap_with_spin_orbit_eV": 0.0, "magnetic_order": "none"}, "notes_on_the_results": {"notes": ["HSE06 with spin–orbit coupling wasn't run, since so plain a metal would have no gap with it either."]}, "run_times": {"this_property": ["HSE06 single point with band energies (8 atoms, 128 k-points, bands at 3 k-points): 22 s on 16 vCPUs (AMD EPYC)."]}}